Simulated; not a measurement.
{"formula": "CoRhIr2", "space_group": "C2/m", "property": "magnetic ground state among collinear orders", "method": {"name": "r²SCAN", "program": "dft", "known_error": "On metals of V to Ni other than oxides and halides in our tests, it told rightly whether a magnet has a net moment or is an antiferromagnet in 82 of 96, made strong magnets' net moments 14% too large on average, and gave moments to 13 of 22 that have no magnetic order. Its competing phases and elements may have used any of our builds. Put on one zero, their energies agreed within 0.13 meV per atom in nine of ten, but about one magnetic run in fifty ended in another state."}, "notes": ["The moments are spins alone, and a site's is that within a sphere whose radius is about 0.4 of its atom's shortest bond.", "The values with spin–orbit coupling rest on a further run, with no atom moved and the spins started along c. All the others leave it out.", "r²SCAN puts the magnetic metals Cr, Fe and Co too low in energy beside many of their compounds, so one that has been made can seem unstable, most of all where that element is among its competing phases.", "Plain r²SCAN's moments in the antiferromagnetic metals that we tested were about right where the measured ones are large, but 1 to 2 μB too high where those are about 2 μB or less. Plain r²SCAN also gives moments, small or large, to many metals that have no magnetic order."], "caution": "Some of these results are doubtful; see the notes after them.", "structure": {"cell": {"a": 8.809, "b": 2.68, "c": 4.625, "beta": 100.4}, "sites": [["Co", "2a", 0, 0, 0], ["Rh", "2d", 0, 0.5, 0.5], ["Ir", "4i", 0.2523, 0, 0.7547]], "relaxed_in": "r²SCAN", "starting_structure": "a calculated one from the Alexandria database"}, "values": {"magnetic_order": "antiferromagnetic", "kind_of_order_is_decided_in_this_method": true, "net_moment_μB_per_formula_unit": 0.0, "site_moments_μB": {"Co": [2.06, -2.06], "Ir": [0.13, -0.13]}, "with_spin_orbit": {"sizes_of_spin_moments_μB": {"Co": 2.03}}, "without_it_on_the_same_k_points": {"sizes_of_spin_moments_μB": {"Co": 2.05}}, "list_of_orders": [{"order": "the ground state's order (spins opposed in none of the Co–Co pairs at 2.68 Å, none at 4.59 Å and all at 4.64 Å)", "energy_meV_per_magnetic_atom": -18.2}, {"order": "parallel spins", "energy_meV_per_magnetic_atom": 0}, {"order": "spins opposed in none of the Co–Co pairs at 2.68 Å, all at 4.59 Å and all at 4.64 Å", "energy_meV_per_magnetic_atom": 6.6}, {"order": "spins opposed in half of the Co–Co pairs at 2.68 Å, 1/4 at 4.59 Å and none at 4.64 Å", "energy_meV_per_magnetic_atom": 37}, {"order": "spins opposed in all of the Co–Co pairs at 2.68 Å, half at 4.59 Å and none at 4.64 Å", "energy_meV_per_magnetic_atom": 82}]}, "ground_state": {"method": "r²SCAN", "program": "dft", "energy_above_hull_meV_per_atom": 24}, "notes_on_the_results": {"notes": ["By their coarse meshes of k-points, the list's energies can be several meV off.", "Spins are parallel out to 4.60 Å, and opposed in all of the Co–Co pairs at 4.62 Å and in all at 5.35 Å. The spins form alternating (001) layers, 4.5 Å apart.", "This is the lowest state found from ten collinear starts. The list's distances and energies, per Co, are from rougher runs with fewer k-points, on the structure relaxed from parallel spins. With the two compared states relaxed and with the full k-points, this state lies 18.1 meV per Co below parallel spins. The list leaves out further states, from +37 up."]}}